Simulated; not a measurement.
{"formula": "KTl2VSe4", "space_group": "I-42m", "property": "band gap under pressure", "method": {"name": "r²SCAN+rVV10, from cells of slightly less and more volume with the shape and atoms relaxed, at 0 K", "program": "dft", "known_error": "In our tests of r²SCAN on nine mostly stiff crystals without moments, the gap's dE/d ln V was on average 1.0 eV from the measured one and its dE/dP 7 meV per GPa, though a soft crystal's error per GPa can be many times that."}, "notes": ["The slopes leave out spin–orbit coupling, which can change them.", "The remaining notes are on the crystal's structure and ground state.", "The gap in r²SCAN+rVV10 is typically 20 to 30% too narrow, by our tests."], "structure": {"cell": {"a": 7.705, "c": 7.847}, "sites": [["K", "2a", 0, 0, 0], ["Tl", "4c", 0, 0.5, 0], ["V", "2b", 0, 0, 0.5], ["Se", "8i", 0.1749, 0.1749, 0.3395]], "relaxed_in": "r²SCAN+rVV10", "starting_structure": "a calculated one from the Open Quantum Materials Database"}, "values": {"gap_slope_with_pressure_meV_per_GPa": -91.2, "gap_slope_with_log_volume_eV": 2.22, "least_direct_gap_slope_with_log_volume_eV": 2.22, "hydrostatic_bulk_modulus_GPa": 24.4}, "ground_state": {"method": "r²SCAN+rVV10", "program": "dft", "energy_above_hull_meV_per_atom": 4, "band_gap_eV": 1.64, "band_gap_with_spin_orbit_eV": 1.61, "magnetic_order": "none"}, "notes_on_the_results": {"notes": ["With 2% less and more volume (steps of 0.02 in ln V), and the shape and atoms relaxed, the pressure changes by +0.51 and −0.46 GPa, which is a bulk modulus of 24.4 GPa. Each 1% of volume changes a by 0.28% and c by 0.44%.", "The r²SCAN+rVV10 gap changes by −46 meV when squeezed and by +43 meV when stretched, so dE/d ln V is 2.22 eV and dE/dP is −91.2 meV per GPa.", "The gap stays direct, so the least direct gap has nearly the same slope."]}, "run_times": {"this_property": ["r²SCAN+rVV10 relaxation in a fixed cell, 5 runs (8 atoms, 192 k-points): from 8 s (1 step) to 20 s (4 steps) on 16 vCPUs (Intel Xeon), summing to 62 s.", "r²SCAN+rVV10 single point with band energies, 3 runs (8 atoms, 45 k-points): from 13 s (bands at 28 k-points) to 17 s (bands at 37 k-points) on 4 vCPUs (Intel Xeon), summing to 45 s.", "Together these used 20 vCPU-minutes."]}}